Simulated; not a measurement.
{"formula": "Cs3Sc2As3", "space_group": "P2_1/m", "property": "electric field gradients and quadrupole couplings", "method": {"name": "r²SCAN+rVV10", "program": "dft", "known_error": "In our tests on 74 crystals, 83 quadrupole couplings of various elements lay typically 10% from the measured ones, and within 25% four times in five, though small ones can be far off."}, "notes": ["The gradients are for atoms at rest. Vzz is the tensor's principal value of largest size. A coupling is the size of eQVzz/h, for the isotope's tabulated quadrupole moment Q (Stone, IAEA, INDC(NDS)-0833, 2021). A site's number counts its element's sites in the structure's order."], "caution": "Some of these results are doubtful; see the notes after them.", "structure": {"cell": {"a": 8.021, "b": 6.641, "c": 11.493, "beta": 110.23}, "sites": [["Cs", "2e", 0.0172, 0.25, 0.1412], ["Cs", "2e", 0.348, 0.25, 0.9433], ["Cs", "2e", 0.9613, 0.25, 0.5902], ["Sc", "4f", 0.4854, 0.5011, 0.3427], ["As", "2e", 0.3405, 0.25, 0.468], ["As", "2e", 0.665, 0.25, 0.259], ["As", "2e", 0.7235, 0.25, 0.8192]], "relaxed_in": "r²SCAN+rVV10", "starting_structure": "a guess, made by putting other elements into another crystal's structure, and relaxing or resizing it with learned potentials"}, "values": {"sites": {"Cs1": {"Vzz_1e21_V_per_m2": -6.65, "asymmetry": 0.44, "isotope": "133Cs", "quadrupole_coupling_size_MHz": 0.551, "highest_NQR_line_MHz": 0.116}, "Cs2": {"Vzz_1e21_V_per_m2": -6.68, "asymmetry": 0.28, "isotope": "133Cs", "quadrupole_coupling_size_MHz": 0.554, "highest_NQR_line_MHz": 0.118}, "Cs3": {"Vzz_1e21_V_per_m2": -8.04, "asymmetry": 0.56, "isotope": "133Cs", "quadrupole_coupling_size_MHz": 0.667, "highest_NQR_line_MHz": 0.138}, "Sc": {"Vzz_1e21_V_per_m2": 4.28, "asymmetry": 0.88, "isotope": "45Sc", "quadrupole_coupling_size_MHz": 22.8, "highest_NQR_line_MHz": 4.47}, "As1": {"Vzz_1e21_V_per_m2": 3.27, "asymmetry": 0.68, "Vzz_axis": "at 69° to its shortest bond (to Sc)", "isotope": "75As", "quadrupole_coupling_size_MHz": 24.6, "highest_NQR_line_MHz": 13.2}, "As2": {"Vzz_1e21_V_per_m2": 7.52, "asymmetry": 0.4, "Vzz_axis": "at 79° to its shortest bond (to Sc)", "isotope": "75As", "quadrupole_coupling_size_MHz": 56.6, "highest_NQR_line_MHz": 29.0}, "As3": {"Vzz_1e21_V_per_m2": 7.48, "asymmetry": 0.19, "Vzz_axis": "at 81° to its shortest bond (to Sc)", "isotope": "75As", "quadrupole_coupling_size_MHz": 56.3, "highest_NQR_line_MHz": 28.3}}}, "ground_state": {"method": "r²SCAN+rVV10", "program": "dft", "energy_above_hull_meV_per_atom": 17, "magnetic_order": "none"}, "notes_on_the_results": {"notes": ["By Löwdin's projections, As1's p orbital along the axis of Vzz holds 1.38 electrons, and the two across it 1.41 each on average; As2's p orbital along the axis of Vzz holds 1.31 electrons, and the two across it 1.38 each on average; As3's p orbital along the axis of Vzz holds 1.32 electrons, and the two across it 1.38 each on average. These counts move charge from anions to cations, so they compare only between sites with like neighbours, and to about 0.03 electron. In our tests an imbalance of under 0.2 electron followed the gradient poorly.", "Where the asymmetry is near 1, Vzz's sign and axis say little.", "The remaining notes are on the crystal's structure and ground state.", "At its size, the gap in r²SCAN+rVV10 is typically 20 to 40% too narrow, by our tests, and can be under half the real one."]}, "run_times": {"this_property": ["r²SCAN+rVV10 single point with electric field gradients (16 atoms, 72 k-points): 14 s on 16 vCPUs (AMD EPYC).", "r²SCAN+rVV10 single point (16 atoms, 72 k-points): 16 s on 16 vCPUs (Intel Xeon).", "Together these used 8.0 vCPU-minutes."]}}